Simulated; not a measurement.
{"formula": "Sr2IrO5", "space_group": "Pnma", "property": "electric field gradients and quadrupole couplings", "method": {"name": "r²SCAN", "program": "dft", "known_error": "These runs use the DFT code's usual PAW data, as the ground state did."}, "notes": ["The gradients are for atoms at rest. Vzz is the tensor's principal value of largest size. A coupling is the size of eQVzz/h, for the isotope's tabulated quadrupole moment Q (Stone, IAEA, INDC(NDS)-0833, 2021). A site's number counts its element's sites in the structure's order.", "Spin–orbit coupling is left out, which can move the gradients at and beside Ir. In our tests it moved some heavy elements' by next to nothing, and Bi's in Bi₂Se₃ by over half.", "The gradients are those of the magnetic state, whose order, uneven filling of the orbitals or slight distortion can give a site a gradient or an asymmetry that the structure's symmetry forbids. Where it makes a site's atoms differ, the largest is given. An NQR line leaves out the hyperfine field of that order, which would split it.", "The gradient at Ir depends on how its open d shell is filled, which spin–orbit coupling, left out here, can change. In our tests on four salts of Fe with nearly degenerate d orbitals, the splittings were mostly 1.6 to 3 times too large.", "The remaining notes are on the crystal's structure and ground state.", "With spin–orbit coupling a gap in r²SCAN is usually too narrow, so it needn't be nearer the real one than the gap without.", "The magnetic orders were compared without spin–orbit coupling, which is strong on Ir, and can change which is lowest.", "r²SCAN can choose the wrong magnetic order, or give one to a crystal that really has none."], "caution": "Some of these results are doubtful; see the notes after them.", "values": {"sites": {"Sr1": {"Vzz_1e21_V_per_m2": -6.81, "asymmetry": 0.24, "isotope": "87Sr", "quadrupole_coupling_size_MHz": 50.2, "highest_NQR_line_MHz": 8.33}, "Sr2": {"Vzz_1e21_V_per_m2": -6.44, "asymmetry": 0.87, "isotope": "87Sr", "quadrupole_coupling_size_MHz": 47.5, "highest_NQR_line_MHz": 7.4}, "Ir": {"Vzz_1e21_V_per_m2": -16.4, "asymmetry": 0.15, "Vzz_axis": "towards a neighbouring O", "isotope": "191Ir", "quadrupole_coupling_size_MHz": 324, "highest_NQR_line_MHz": 162}, "O1": {"Vzz_1e21_V_per_m2": 11.8, "asymmetry": 0.16, "isotope": "17O", "quadrupole_coupling_size_MHz": 7.28, "highest_NQR_line_MHz": 2.17}, "O2": {"Vzz_1e21_V_per_m2": 6.79, "asymmetry": 0.24, "isotope": "17O", "quadrupole_coupling_size_MHz": 4.2, "highest_NQR_line_MHz": 1.25}, "O3": {"Vzz_1e21_V_per_m2": 7.28, "asymmetry": 0.1, "isotope": "17O", "quadrupole_coupling_size_MHz": 4.51, "highest_NQR_line_MHz": 1.35}, "O4": {"Vzz_1e21_V_per_m2": 8.77, "asymmetry": 0.14, "isotope": "17O", "quadrupole_coupling_size_MHz": 5.43, "highest_NQR_line_MHz": 1.62}}}, "structure": {"cell": {"a": 7.161, "b": 5.487, "c": 11.016}, "sites": [["Sr", "4c", 0.0199, 0.25, 0.2136], ["Sr", "4c", 0.3316, 0.25, 0.9184], ["Ir", "4c", 0.3205, 0.25, 0.5614], ["O", "4a", 0, 0, 0], ["O", "4c", 0.2139, 0.25, 0.3971], ["O", "4c", 0.4581, 0.25, 0.7069], ["O", "8d", 0.1623, 0.0014, 0.6127]], "relaxed_in": "r²SCAN", "starting_structure": "a calculated one from the Alexandria database"}, "ground_state": {"method": "r²SCAN", "program": "dft", "energy_above_hull_meV_per_atom": 2, "magnetic_order": "antiferromagnetic"}, "notes_on_the_results": {"notes": ["Among the atoms of Ir, Vzz lies along 2 different directions.", "By Löwdin's projections in the DFT code, Ir's d orbitals hold 6.57 electrons, and dxy + dx²−y² − (dxz + dyz)/2 − dz² is −0.02, with z along the axis of Vzz. These counts move charge from anions to cations, so they compare only between sites with like neighbours, and to about 0.03 electron. A positive imbalance makes Vzz more positive, but uneven p orbitals, which aren't counted, often outweigh it.", "The gradient at Ir is less sure than the known error says.", "Where the asymmetry is near 1, Vzz's sign and axis say little.", "The remaining notes are on the crystal's structure and ground state.", "The ground state's band edges weren't searched for again with spin–orbit coupling, so its gap with that may be too wide.", "Without a U, the gap in r²SCAN of a compound with moments on an open d shell can be several times too narrow."]}, "run_times": {"this_property": ["r²SCAN single point with electric field gradients (32 atoms, 96 k-points, spin-polarised): 8.3 min on 4 vCPUs (Intel Xeon).", "r²SCAN single point (32 atoms, 96 k-points, spin-polarised): 99 s on 16 vCPUs (AMD EPYC).", "Together these used 60 vCPU-minutes."]}}